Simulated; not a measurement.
{"formula": "Ba2MgWO6", "space_group": "Fm-3m", "property": "point defect", "of": {"defect": "Nb on W's site"}, "method": {"name": "r²SCAN supercell at one k-point, searched from several starting structures in PBEsol, relaxed in VASP, given its energies by single points in our DFT code, corrected for its size, and set against HSE06's band edges", "program": "VASP 6.6.1 for the supercells' structures, with our DFT code for their energies, our DFT code for the band edges and the permittivity, and pydefect 0.10.1 for the correction", "known_error": "Twenty-four acceptors' levels were 0.26 eV from measured ones on average, and mostly too deep, and localised holes were up to 0.8 eV too deep; formation energies were 0.5 eV off for Schottky and Frenkel pairs, nearly all in halides, and a like calculation of neutral oxygen vacancies was 0.8 eV off. All those tests but the oxygen vacancies' had VASP's energies for the supercells, and not our DFT code's. The cells weren't relaxed again in our DFT code, which would usually change the energies only slightly. A capture's relaxation and emission peak are more sensitive to that."}, "notes": ["Charges from +1 to −1 were calculated, in a supercell of 60 atoms whose images lie 9.9 Å apart. There, at one mean-value k-point, away from Γ, VASP relaxed eleven defect structures with PBEsol, and then, with r²SCAN, the best at each charge that the defect held. A relaxation stops, often at its first step in the second functional, once it is predicted to gain under 4 meV more in the first or 8 meV in the second, and that gain is counted. One that runs out of steps may have up to 50 meV left. The size correction (after Kumagai and Oba) uses a static permittivity of 21.", "Where Nb has a partly filled d or f shell, its levels are less sure, since r²SCAN misplaces such a shell.", "This Nb has no valence electron left to give once the defect's charge is −1, so at +1 the further holes are on the host's atoms. Only the nearest neighbours are listed, so longer bonds may be left out. In such a compound of W, HSE06's gap may be too wide as well as too narrow, and the levels' depths err with it. The edges' error also passes into the formation energies of charged states, and of those with a shallow or localised carrier.", "The remaining notes are on the crystal's structure and ground state.", "In a wide-gap oxide of Ti, V, Nb, Ta, Mo or W, the gap in r²SCAN is typically 0 to 15% below the measured edge of absorption, by our tests."], "structure": {"cell": {"a": 8.113}, "sites": [["Ba", "8c", 0.25, 0.25, 0.25], ["Mg", "4a", 0, 0, 0], ["W", "4b", 0.5, 0.5, 0.5], ["O", "24e", 0.262, 0, 0]], "relaxed_in": "r²SCAN", "starting_structure": "a measured one from the Crystallography Open Database"}, "values": {"host_band_gap_eV": 4.32, "stable_charges": null, "transition_levels": [{"charges": "+1/0", "above_valence_band_eV": null, "below_conduction_band_eV": null}, {"charges": "0/-1", "above_valence_band_eV": null, "below_conduction_band_eV": null}], "formation_energy_with_fermi_level_at_valence_band_top_eV": {"+1": null, "0": 0.98, "-1": 2.0}, "formation_energy_with_fermi_level_in_mid_gap_eV": -0.16, "growth_for_these_energies": {"favours_the_defect": "most", "chemical_potentials_from_elements_at_0_K_eV": {"Nb": -10.11, "W": -9.81}, "in_equilibrium_with": ["O₂ gas at 1000 K and 1 bar", "solid MgO from the Materials Project", "solid BaO from the Materials Project", "solid Ba₃MgNb₂O₉ from the Materials Project"]}, "unpaired_electrons": {"+1": null, "0": 1, "-1": 0}, "capture_of_a_carrier": {"charge_before": 0, "captures": "electron", "zero_phonon_line_eV": 3.3, "relaxation_energy_eV": 0.97, "mean_phonon_energy_meV": 52, "huang_rhys_factor": 18.7, "classical_barrier_to_nonradiative_capture_eV": 1.41, "emission_peak_if_radiative_eV": 2.33, "emission_width_at_300_K_eV": 0.6}}, "ground_state": {"method": "r²SCAN", "program": "our DFT code", "energy_above_hull_meV_per_atom": 0, "magnetic_order": "none"}, "notes_on_the_results": {"notes": ["Aligned by the mean electrostatic potential, HSE06's valence-band top lies 0.75 eV below r²SCAN's, and its conduction-band bottom 0.36 eV above r²SCAN's, whose gap is 3.21 eV with the supercell's settings. These values leave out spin–orbit coupling, which narrows the ground state's gap by 0.03 eV. Unless it is said below, a deep level stays put while those edges move, so its depth changes by that edge's shift.", "The formation energies and levels are from single points in our DFT code with r²SCAN, at the same k-point, on the structures that VASP relaxed: the perfect cell's and the defect's at charges of +1, 0 and −1, and also as the trapped hole distorts it. The elements' energies are our DFT code's too, as the chemical potentials are. The structures, the spins, the orbitals that decide which states count and the relaxation that follows a capture are VASP's. So are r²SCAN's own gap and band edges above, and the energy by which the perfect crystal traps a carrier, which therefore compares only roughly with the energies here.", "The level (+1/0) isn't settled, since if the localised hole comes out too deep, it comes out too near the valence band. At the level (0/−1) the hole is localised on a single O (one with 4 Ba, 1 Mg and 1 Nb neighbours). Its energy is taken from the orbital that it empties, in the distorted cell with that orbital filled, since r²SCAN would spread it out, and moves with the valence-band top from r²SCAN to HSE06.", "At a charge of −1, it has 6 O at 2.02 Å, where W had 6 O at 1.93 Å. At a charge of +1, it has 6 O at 1.89 to 2.12 Å, where W had 6 O at 1.93 Å, and lies 0.3 Å off the site, and 2 O atoms have moved 0.6 to 0.8 Å off their sites, and two O have formed a bond of 1.54 Å. At a charge of 0 the defect has the localised hole. 69% of its orbital is on one O, with 14% in all on two more O nearby. The first O's bond to Nb, of 2.02 Å, lengthens by 0.19 Å, its bond to Mg, of 2.05 Å, lengthens by 0.01 Å, and its 4 bonds to Ba, of 2.84 Å, lengthen by between 0.02 and 0.06 Å.", "At a charge of 0 the defect can capture an electron from the conduction-band bottom, which frees 3.30 eV. The atoms then move, by 2.2 amu^½ Å in mass-weighted distance, and give 0.97 eV to phonons, so the emission peaks at 2.33 eV. Of that relaxation, 0.37 eV is the correction for the cell's size, mostly for the ions' polarisation beyond it. The motion and its forces are only those within the cell. By the forces that set off that motion, the phonons' mean energy is 52 meV, and so the Huang–Rhys factor is 19. That makes the band 0.53 eV wide at half its height in the cold, and 0.60 eV at 300 K. The two states' parabolas cross 1.4 eV up, which is the classical barrier to capture without light. Any error in HSE06's gap passes into these energies. Stiff modes rule the phonons' mean energy, so the Huang–Rhys factor is a lower bound. This isn't the light of a transition within Nb's own d or f shells, which wasn't calculated. The electron is taken from its band's edge, though by this method it first traps itself in this crystal, by 0.35 eV, which would lower the zero-phonon line by as much. In our tests in GaN, this method's emission peaks were 0.15 to 0.9 eV too low.", "By this method a hole also traps itself in the perfect crystal, by 0.46 eV, so no more than the rest of its depth binds it to the defect.", "O₂ is taken as no richer than at 1000 K and 1 bar, and all else is at 0 K. With the Fermi level less than 2.32 eV below the conduction-band bottom its energy is below zero, so it would form until it had pushed the Fermi level back.", "With two or more holes, this defect may have a lower structure than the search found, since two O atoms can then bond, and not every pair was tried. So the values that this is likeliest to change aren't given, and the others are for the structures that were found."]}, "run_times": {"this_property": ["Our DFT code, HSE06 single point (10 atoms, 4×4×4 k-mesh): 11 s on 16 vCPUs (AMD EPYC).", "Our DFT code, r²SCAN single point with band energies, 2 runs (10 atoms, 5×5×5 k-mesh): 5 s (bands at 16 k-points) and 7 s (bands at 4 k-points) on 4 vCPUs (Intel Xeon).", "Our DFT code, r²SCAN DFPT Γ-point phonons, permittivity and Born charges with their ground state (10 atoms, 4×4×4 k-mesh, further k-points of its own for the field's response): 27 s on 4 vCPUs (AMD EPYC).", "pydefect, finite-size charge corrections, 17 runs: 2 to 4 s each on 4 vCPUs (AMD EPYC), summing to 45 s.", "Our DFT code, r²SCAN single point, 5 runs (60 atoms, 1 k-point): from 13 s to 46 s (both of those: charged cell) on 4 vCPUs (Intel Xeon), summing to 1.9 min.", "Its runs, timed or not, include those on the perfect crystal, and any on an element, but not those behind its hull of competing phases."]}}